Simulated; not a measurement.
{"formula": "TiNb2Mo", "space_group": "Immm", "property": "relaxed structure and formation energy", "method": {"name": "r²SCAN", "program": "dft", "known_error": "On alloys and other crystals with few anions or none in our tests, it missed measured formation enthalpies by 0.05 eV per atom and volumes by 1.5% on average. Its competing phases and elements may have used any of our builds. Put on one zero, their energies agreed within 0.13 meV per atom in nine of ten, but about one magnetic run in fifty ended in another state."}, "notes": ["A learned potential took the relaxation's first steps, and DFT finished it. No distortion of lower symmetry was looked for, except any that an order of spins or orbitals brings, so the crystal may be unstable against one.", "The hull is built from a list of measured and predicted phases of these elements, in the same method. Most of those were relaxed by a learned potential and then loosely by DFT, which in a few left the potential's cell as it was.", "In our tests the cohesive energies of 22 transition metals missed by 0.4 eV per atom on average, and a compound carries its elements' errors in proportion.", "The states at the Fermi level are averaged over about 0.1 eV.", "The formation energy is relative to ω-Ti (lower in r²SCAN than its usual form), bcc Nb and bcc Mo.", "Our list of phases has no other structure of this formula, so none was compared."], "values": {"formation_energy_eV_per_atom": -0.059, "energy_above_hull_meV_per_atom": 16, "cohesive_energy_eV_per_atom": 5.85, "band_gap_eV": 0.0, "states_at_fermi_level_per_eV_per_atom": 1.09, "unenhanced_sommerfeld_coefficient_mJ_per_K2_per_mol_of_atoms": 2.56, "density_g_per_cm3": 8.02, "volume_Å3_per_atom": 17.05, "magnetic_order": "none", "dimensions_of_bonding": 3, "is_polar": false, "nearest_neighbours_Å": {"Nb–Mo": 2.7, "Ti–Mo": 2.81}, "neighbours": {"Ti": "4 Mo at 2.81 Å, 8 Nb (4 at 2.90 and 4 at 3.16 Å) and 2 Ti at 3.24 Å", "Nb": "4 Mo (2 at 2.70 and 2 at 3.33 Å), 6 Nb (4 at 2.83 and 2 at 3.24 Å) and 4 Ti (2 at 2.90 and 2 at 3.16 Å)", "Mo": "8 Nb (4 at 2.70 and 4 at 3.33 Å), 4 Ti at 2.81 Å and 2 Mo at 3.24 Å"}, "lowest_mixture_of_other_formulas": [{"formula": "Nb2Mo", "space_group": "I4/mmm", "share_of_atoms": 0.75, "formation_energy_eV_per_atom": -0.1, "structure_is_from": "Alexandria"}, {"formula": "Ti", "share_of_atoms": 0.25}], "energy_above_that_mixture_meV_per_atom": 16}, "structure": {"cell": {"a": 3.242, "b": 4.602, "c": 9.144}, "sites": [["Ti", "2a", 0, 0, 0], ["Nb", "4j", 0.5, 0, 0.2632], ["Mo", "2c", 0.5, 0.5, 0]], "relaxed_in": "r²SCAN", "before_relaxation": {"source": "a calculated one, made by putting other elements into a structure from the Materials Project or the Crystallography Open Database and relaxing it with the learned potential PET-OMat", "space_group": "Immm", "cell": {"a": 3.27, "b": 4.571, "c": 9.253}, "sites": [["Ti", "2a", 0, 0, 0], ["Nb", "4j", 0.5, 0, 0.2635], ["Mo", "2c", 0.5, 0.5, 0]]}}, "notes_on_the_results": {"notes": ["The relaxed crystal is itself among the listed phases, one from Alexandria.", "No lower state came from starting with parallel or opposed spins."]}, "run_times": {"relaxation_and_ground_state": ["r²SCAN single point, 14 runs: from 4 s (4 atoms, 480 k-points, light settings) to 25 s (8 atoms, 240 k-points, spin-polarised, light settings) on 4 vCPUs, summing to 2.4 min.", "r²SCAN single point, 3 runs (8 atoms, spin-polarised, light settings): from 5 s (288 k-points) to 7 s (256 k-points) on 16 vCPUs (AMD EPYC), summing to 18 s.", "r²SCAN relaxation (4 atoms, 540 k-points, 7 steps): 17 s on 4 vCPUs (Intel Xeon Platinum 8375C).", "r²SCAN relaxation (4 atoms, 3,000 k-points, 7 steps): 27 s on 16 vCPUs (Intel Xeon Platinum 8375C).", "r²SCAN single point with band energies (4 atoms, 648 k-points, bands at 478 k-points): 58 s on 4 vCPUs (AMD EPYC 7R43).", "Together these used 27 vCPU-minutes."]}}